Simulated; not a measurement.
{"formula": "Ca2Cu3AgGe4", "space_group": "P-4m2", "property": "relaxed structure and formation energy", "method": {"name": "r²SCAN", "program": "dft", "known_error": "On alloys and other crystals with few anions or none in our tests, it missed measured formation enthalpies by 0.05 eV per atom and volumes by 1.5% on average. Its competing phases and elements may have used any of our builds. Put on one zero, their energies agreed within 0.13 meV per atom in nine of ten, but about one magnetic run in fifty ended in another state."}, "notes": ["A learned potential took the relaxation's first steps, and DFT finished it. No distortion of lower symmetry was looked for, except any that an order of spins or orbitals brings, so the crystal may be unstable against one.", "The hull is built from a list of measured and predicted phases of these elements, in the same method. Most of those were relaxed by a learned potential and then loosely by DFT, which in a few left the potential's cell as it was.", "In our tests the cohesive energies of 22 transition metals missed by 0.4 eV per atom on average, and a compound carries its elements' errors in proportion.", "The states at the Fermi level are averaged over about 0.1 eV.", "A label such as Cu1 counts that element's sites, in the structure's order.", "The formation energy is relative to fcc Ca, fcc Cu, fcc Ag and diamond Ge.", "Our list of phases has no other structure of this formula, so none was compared."], "structure": {"cell": {"a": 4.165, "c": 10.387}, "sites": [["Ca", "2g", 0, 0.5, 0.2519], ["Cu", "1a", 0, 0, 0], ["Cu", "2g", 0, 0.5, 0.6287], ["Ag", "1b", 0.5, 0.5, 0], ["Ge", "1c", 0.5, 0.5, 0.5], ["Ge", "1d", 0, 0, 0.5], ["Ge", "2g", 0, 0.5, 0.8571]], "relaxed_in": "r²SCAN", "before_relaxation": {"source": "a calculated one from the Alexandria database", "space_group": "P-4m2", "cell": {"a": 4.212, "c": 10.503}, "sites": [["Ca", "2g", 0, 0.5, 0.2521], ["Cu", "1a", 0, 0, 0], ["Cu", "2g", 0, 0.5, 0.6283], ["Ag", "1b", 0.5, 0.5, 0], ["Ge", "1c", 0.5, 0.5, 0.5], ["Ge", "1d", 0, 0, 0.5], ["Ge", "2g", 0, 0.5, 0.856]]}}, "values": {"formation_energy_eV_per_atom": -0.326, "energy_above_hull_meV_per_atom": 69, "cohesive_energy_eV_per_atom": 3.75, "band_gap_eV": 0.0, "states_at_fermi_level_per_eV_per_atom": 0.35, "unenhanced_sommerfeld_coefficient_mJ_per_K2_per_mol_of_atoms": 0.83, "density_g_per_cm3": 6.17, "volume_Å3_per_atom": 18.01, "magnetic_order": "none", "dimensions_of_bonding": 3, "is_polar": false, "nearest_neighbours_Å": {"Cu–Ge": 2.37, "Ag–Ge": 2.56, "Ca–Ge": 3.16}, "neighbours": {"Ca": "8 Ge (4 at 3.16 and 4 at 3.31 Å), 6 Cu (4 at 3.20 and 2 at 3.34 Å) and 2 Ag at 3.34 Å", "Cu1": "4 Ge at 2.56 Å, 4 Ag at 2.94 Å and 4 Ca at 3.34 Å", "Cu2": "5 Ge (1 at 2.37 and 4 at 2.47 Å) and 4 Ca at 3.20 Å", "Ag": "4 Ge at 2.56 Å, 4 Cu at 2.94 Å and 4 Ca at 3.34 Å", "Ge1 and Ge2": "4 Cu at 2.47 Å, 4 Ge at 2.94 Å and 4 Ca at 3.31 Å [distorted cuboctahedron]", "Ge3": "3 Cu (1 at 2.37 and 2 at 2.56 Å), 2 Ag at 2.56 Å and 4 Ca at 3.16 Å"}, "shortest_distances_of_other_pairs_Å": {"Cu–Cu": 3.98}, "lowest_mixture_of_other_formulas": [{"formula": "CaCu2Ge2", "space_group": "I4/mmm", "share_of_atoms": 0.667, "formation_energy_eV_per_atom": -0.414, "structure_is_from": "the Materials Project"}, {"formula": "Ca2CuGe3", "space_group": "Fmmm", "share_of_atoms": 0.2, "formation_energy_eV_per_atom": -0.593, "structure_is_from": "Alexandria"}, {"formula": "Ag", "share_of_atoms": 0.1}, {"formula": "Ge", "share_of_atoms": 0.033}], "energy_above_that_mixture_meV_per_atom": 69}, "notes_on_the_results": {"notes": ["No lower state came from starting with parallel or opposed spins."]}, "run_times": {"relaxation_and_ground_state": ["The learned potential PET-MAD, first guess at the structure, which DFT may not use (10 atoms): 15 s on 4 vCPUs (AMD EPYC).", "r²SCAN single point, 9 runs (10 atoms): from 9 s (196 k-points, light settings) to 28 s (196 k-points, spin-polarised, light settings) on 4 vCPUs (AMD EPYC), summing to 2.7 min.", "r²SCAN single point, 3 runs (20 atoms, spin-polarised, light settings): from 19 s (98 k-points) to 28 s (108 k-points) on 16 vCPUs (AMD EPYC), summing to 70 s.", "r²SCAN relaxation (10 atoms, 200 k-points, 5 steps): 31 s on 4 vCPUs (AMD EPYC).", "r²SCAN relaxation (10 atoms, 486 k-points, 6 steps): 21 s on 16 vCPUs (AMD EPYC).", "r²SCAN single point with band energies (10 atoms, 256 k-points, bands at 126 k-points): 14 s on 16 vCPUs (AMD EPYC).", "Together these used 42 vCPU-minutes."]}}